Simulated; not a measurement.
{"series": "Wet etching of Si(OH)₂–Ge on an edge of a ten-atom cage cut from silicon and capped with H, as on a (100) face, with Si elsewhere, with 3 further water molecules", "what_changes": "the etchant", "about": "These values are gathered from the members' own records, and the series may have further members that aren't given here. A pair of members is compared in the methods that have both. The methods disagree on it if two put it in opposite orders, each by more than any stated margin, and it's otherwise too close to tell if one is within that margin. Signs are counted likewise. A percentage is null where the mean size is within the margin. Agreement between methods doesn't show that they're right.", "quantities": [{"quantity": "the free-energy barrier at 25 °C, in kJ/mol, as the largest rise from the separate reactants, their complex or an intermediate", "methods_and_checks": ["Each cluster is a free molecule, whose name gives the bond that breaks after a dash, or as atoms 1 and 2 of its SMILES, and one step's rate isn't a film's etch rate. The functionals' values are def2-TZVPD single points by PySCF 2.15.1, in SMD water unless another continuum is named, on B3LYP-D4's structures, which a learned potential proposed, and with B3LYP-D4's vibrations. Any CCSD(T) is Psi4 1.11's DLPNO, with MP2's correction to the basis limit and ωB97M-V's solvation. The separate reactants are the cluster alone, and the etchant with its waters, each at 1 mol/L but for water, which is pure. Every method's barrier is along the path whose top is the lowest found by ωB97M-V, though it may start from a minimum beside that path, and every method's highest free energy is on that same path, which needn't be the lowest by the other methods. These calculations missed their check against measurements. ωB97M-V's barriers are 13 kJ/mol (17%) off on average for molecules in water, and order 49 of 53 clearly different pairs rightly, but its differences are about as far off as the measured ones are large. Against films' etch rates it's 27 kJ/mol (30%) off for Si, Ge and their compounds, and 44 (54%) too low for metals' oxides. It orders only 24 of 35 clear pairs of films rightly, and wrongly makes nitride faster than silica in dilute HF, and Ge slower than Si in H₂O₂.", {"for": ["OH⁻"], "about": "Water's own path also runs in such a bath, so a barrier above water's doesn't mean that this etchant slows the step."}, {"for": ["H₂O₂, as an oxidant", "HO₂⁻, as an oxidant", "peracetic acid, as an oxidant"], "about": "In our oxidations by peroxides, ωB97M-V is on average 14 kJ/mol (about 12% of the barrier) above CCSD(T) at 100 highest saddles whose O–O is over 1.7 Å, by up to 49, but on average level with it at 292 shorter ones. So a barrier with a long O–O is probably too high, and its choice between two mechanisms with unlike O–O lengths is unreliable."}, {"for": ["H₂O₂, as an oxidant", "HO₂⁻, as an oxidant", "peracetic acid, as an oxidant"], "about": "The products' complex is the lowest oxidised form that was found, which may lie further steps beyond the last saddle."}], "members": [{"member": "water", "note": "Associative.", "ωB97M-V": 48.7, "PBE0-D3(BJ)": 50.3, "r²SCAN-D4": 46.9, "LC-ωPBE-D3(BJ)": 68.0, "ωB97M-V in C-PCM": 60.1}, {"member": "OH⁻", "note": "Associative.", "ωB97M-V": 60.4, "PBE0-D3(BJ)": 66.6, "r²SCAN-D4": 60.8, "LC-ωPBE-D3(BJ)": 66.3, "ωB97M-V in C-PCM": 53.6}, {"member": "HF", "note": "Associative.", "ωB97M-V": 52.4, "PBE0-D3(BJ)": 53.4, "r²SCAN-D4": 47.5, "LC-ωPBE-D3(BJ)": 59.1, "ωB97M-V in C-PCM": 63.1}, {"member": "F⁻", "note": "Associative.", "ωB97M-V": 34.1, "PBE0-D3(BJ)": 41.9, "r²SCAN-D4": 29.1, "LC-ωPBE-D3(BJ)": 48.7, "ωB97M-V in C-PCM": 28.1}, {"member": "HF₂⁻", "note": "Associative.", "ωB97M-V": 48.8, "PBE0-D3(BJ)": 52.5, "r²SCAN-D4": 39.9, "LC-ωPBE-D3(BJ)": 62.2, "ωB97M-V in C-PCM": 45.2}, {"member": "H₂O₂, as an oxidant", "note": "Oxidation in several steps.", "ωB97M-V": 80.8, "PBE0-D3(BJ)": 68.0, "r²SCAN-D4": 51.5, "LC-ωPBE-D3(BJ)": 102.1, "ωB97M-V in C-PCM": 83.4}, {"member": "HO₂⁻, as an oxidant", "note": "Oxidation in several steps.", "ωB97M-V": 40.3, "PBE0-D3(BJ)": 50.1, "r²SCAN-D4": 42.5, "LC-ωPBE-D3(BJ)": 55.5, "ωB97M-V in C-PCM": 34.8}, {"member": "peracetic acid, as an oxidant", "note": "Oxidation in several steps.", "ωB97M-V": 70.7, "PBE0-D3(BJ)": 64.9, "r²SCAN-D4": 53.8, "LC-ωPBE-D3(BJ)": 85.7, "ωB97M-V in C-PCM": 80.7}], "agreement": {"margin": 4.0, "all methods": {"on_each_member's_sign": {"agree": 8, "disagree": 0}, "on_each_pair's_order": {"agree": 16, "disagree": 4, "too_close_to_tell": 8}}, "PBE0-D3(BJ) against ωB97M-V": {"on_each_member's_sign": {"agree": 8, "disagree": 0}, "on_each_pair's_order": {"agree": 19, "disagree": 0, "too_close_to_tell": 9}, "mean_difference": 1.44, "mean_absolute_difference_as_percent_of_the_mean_size": 11.2, "mean_absolute_difference_in_changes_between_members_as_percent_of_their_mean_size": 47.1}, "r²SCAN-D4 against ωB97M-V": {"on_each_member's_sign": {"agree": 8, "disagree": 0}, "on_each_pair's_order": {"agree": 20, "disagree": 2, "too_close_to_tell": 6}, "mean_difference": -8.03, "mean_absolute_difference_as_percent_of_the_mean_size": 15.9, "mean_absolute_difference_in_changes_between_members_as_percent_of_their_mean_size": 63.4}, "LC-ωPBE-D3(BJ) against ωB97M-V": {"on_each_member's_sign": {"agree": 8, "disagree": 0}, "on_each_pair's_order": {"agree": 23, "disagree": 0, "too_close_to_tell": 5}, "mean_difference": 13.9, "mean_absolute_difference_as_percent_of_the_mean_size": 25.5, "mean_absolute_difference_in_changes_between_members_as_percent_of_their_mean_size": 34.1}, "ωB97M-V in C-PCM against ωB97M-V": {"on_each_member's_sign": {"agree": 8, "disagree": 0}, "on_each_pair's_order": {"agree": 22, "disagree": 2, "too_close_to_tell": 4}, "mean_difference": 1.6, "mean_absolute_difference_as_percent_of_the_mean_size": 13.0, "mean_absolute_difference_in_changes_between_members_as_percent_of_their_mean_size": 50.9}}}, {"quantity": "the path's highest free energy above the separate reactants at 25 °C, in kJ/mol", "methods_and_checks": ["Each cluster is a free molecule, whose name gives the bond that breaks after a dash, or as atoms 1 and 2 of its SMILES, and one step's rate isn't a film's etch rate. The functionals' values are def2-TZVPD single points by PySCF 2.15.1, in SMD water unless another continuum is named, on B3LYP-D4's structures, which a learned potential proposed, and with B3LYP-D4's vibrations. Any CCSD(T) is Psi4 1.11's DLPNO, with MP2's correction to the basis limit and ωB97M-V's solvation. The separate reactants are the cluster alone, and the etchant with its waters, each at 1 mol/L but for water, which is pure. Every method's barrier is along the path whose top is the lowest found by ωB97M-V, though it may start from a minimum beside that path, and every method's highest free energy is on that same path, which needn't be the lowest by the other methods. These calculations missed their check against measurements. ωB97M-V's barriers are 13 kJ/mol (17%) off on average for molecules in water, and order 49 of 53 clearly different pairs rightly, but its differences are about as far off as the measured ones are large. Against films' etch rates it's 27 kJ/mol (30%) off for Si, Ge and their compounds, and 44 (54%) too low for metals' oxides. It orders only 24 of 35 clear pairs of films rightly, and wrongly makes nitride faster than silica in dilute HF, and Ge slower than Si in H₂O₂.", {"for": ["OH⁻"], "about": "Water's own path also runs in such a bath, so a barrier above water's doesn't mean that this etchant slows the step."}, {"for": ["H₂O₂, as an oxidant", "HO₂⁻, as an oxidant", "peracetic acid, as an oxidant"], "about": "In our oxidations by peroxides, ωB97M-V is on average 14 kJ/mol (about 12% of the barrier) above CCSD(T) at 100 highest saddles whose O–O is over 1.7 Å, by up to 49, but on average level with it at 292 shorter ones. So a barrier with a long O–O is probably too high, and its choice between two mechanisms with unlike O–O lengths is unreliable."}, {"for": ["H₂O₂, as an oxidant", "HO₂⁻, as an oxidant", "peracetic acid, as an oxidant"], "about": "The products' complex is the lowest oxidised form that was found, which may lie further steps beyond the last saddle."}], "members": [{"member": "water", "ωB97M-V": 48.7, "PBE0-D3(BJ)": 50.3, "r²SCAN-D4": 46.9, "LC-ωPBE-D3(BJ)": 68.0, "ωB97M-V in C-PCM": 60.1}, {"member": "OH⁻", "ωB97M-V": 35.2, "PBE0-D3(BJ)": 39.5, "r²SCAN-D4": 30.2, "LC-ωPBE-D3(BJ)": 45.9, "ωB97M-V in C-PCM": 26.0}, {"member": "HF", "ωB97M-V": 52.4, "PBE0-D3(BJ)": 53.4, "r²SCAN-D4": 47.5, "LC-ωPBE-D3(BJ)": 59.1, "ωB97M-V in C-PCM": 63.1}, {"member": "F⁻", "ωB97M-V": 34.1, "PBE0-D3(BJ)": 41.9, "r²SCAN-D4": 29.1, "LC-ωPBE-D3(BJ)": 48.7, "ωB97M-V in C-PCM": 28.1}, {"member": "HF₂⁻", "ωB97M-V": 48.8, "PBE0-D3(BJ)": 52.5, "r²SCAN-D4": 39.9, "LC-ωPBE-D3(BJ)": 62.2, "ωB97M-V in C-PCM": 45.2}, {"member": "H₂O₂, as an oxidant", "ωB97M-V": 80.8, "PBE0-D3(BJ)": 68.0, "r²SCAN-D4": 51.5, "LC-ωPBE-D3(BJ)": 102.1, "ωB97M-V in C-PCM": 83.4}, {"member": "HO₂⁻, as an oxidant", "ωB97M-V": 32.0, "PBE0-D3(BJ)": 36.2, "r²SCAN-D4": 25.2, "LC-ωPBE-D3(BJ)": 51.6, "ωB97M-V in C-PCM": 22.5}, {"member": "peracetic acid, as an oxidant", "ωB97M-V": 70.7, "PBE0-D3(BJ)": 64.9, "r²SCAN-D4": 53.8, "LC-ωPBE-D3(BJ)": 85.7, "ωB97M-V in C-PCM": 80.7}], "agreement": {"margin": 4.0, "all methods": {"on_each_member's_sign": {"agree": 8, "disagree": 0}, "on_each_pair's_order": {"agree": 20, "disagree": 1, "too_close_to_tell": 7}}, "PBE0-D3(BJ) against ωB97M-V": {"on_each_member's_sign": {"agree": 8, "disagree": 0}, "on_each_pair's_order": {"agree": 21, "disagree": 0, "too_close_to_tell": 7}, "mean_difference": 0.5, "mean_absolute_difference_as_percent_of_the_mean_size": 10.2, "mean_absolute_difference_in_changes_between_members_as_percent_of_their_mean_size": 35.8}, "r²SCAN-D4 against ωB97M-V": {"on_each_member's_sign": {"agree": 8, "disagree": 0}, "on_each_pair's_order": {"agree": 20, "disagree": 0, "too_close_to_tell": 8}, "mean_difference": -9.83, "mean_absolute_difference_as_percent_of_the_mean_size": 19.5, "mean_absolute_difference_in_changes_between_members_as_percent_of_their_mean_size": 46.2}, "LC-ωPBE-D3(BJ) against ωB97M-V": {"on_each_member's_sign": {"agree": 8, "disagree": 0}, "on_each_pair's_order": {"agree": 22, "disagree": 0, "too_close_to_tell": 6}, "mean_difference": 15.1, "mean_absolute_difference_as_percent_of_the_mean_size": 29.9, "mean_absolute_difference_in_changes_between_members_as_percent_of_their_mean_size": 28.6}, "ωB97M-V in C-PCM against ωB97M-V": {"on_each_member's_sign": {"agree": 8, "disagree": 0}, "on_each_pair's_order": {"agree": 21, "disagree": 0, "too_close_to_tell": 7}, "mean_difference": 0.8, "mean_absolute_difference_as_percent_of_the_mean_size": 15.6, "mean_absolute_difference_in_changes_between_members_as_percent_of_their_mean_size": 52.1}}}, {"quantity": "the free energy of the whole reaction with the neutral reagent, between separate molecules with no explicit water at 25 °C, in kJ/mol", "methods_and_checks": ["Each cluster is a free molecule, whose name gives the bond that breaks after a dash, or as atoms 1 and 2 of its SMILES, and one step's rate isn't a film's etch rate. The functionals' values are def2-TZVPD single points by PySCF 2.15.1, in SMD water unless another continuum is named, on B3LYP-D4's structures, which a learned potential proposed, and with B3LYP-D4's vibrations. Any CCSD(T) is Psi4 1.11's DLPNO, with MP2's correction to the basis limit and ωB97M-V's solvation. The separate reactants are the cluster alone, and the etchant with its waters, each at 1 mol/L but for water, which is pure.", "Against eight measured equilibria, ωB97M-V's net reactions are 28 kJ/mol (109%) too favourable for the four in which HF replaces a borate's OH, and 6 (47%) off on average for the rest.", {"for": ["HF"], "about": "Against the NBS tables (Wagman et al., J. Phys. Chem. Ref. Data 11, Suppl. 2, 1982), ωB97M-V in SMD hydrates a lone HF 14 kJ/mol (43%) too weakly, and a water 4 kJ/mol (16%) too strongly, which by itself makes the side with HF too high."}], "members": [{"member": "water", "ωB97M-V": -60.1, "PBE0-D3(BJ)": -42.5, "r²SCAN-D4": -57.5, "LC-ωPBE-D3(BJ)": -48.2, "ωB97M-V in C-PCM": -62.3}, {"member": "HF", "ωB97M-V": -96.2, "PBE0-D3(BJ)": -77.3, "r²SCAN-D4": -97.2, "LC-ωPBE-D3(BJ)": -82.4, "ωB97M-V in C-PCM": -93.2}, {"member": "H₂O₂, as an oxidant", "ωB97M-V": -446.6, "PBE0-D3(BJ)": -424.8, "r²SCAN-D4": -439.1, "LC-ωPBE-D3(BJ)": -438.0, "ωB97M-V in C-PCM": -444.9}, {"member": "peracetic acid, as an oxidant", "ωB97M-V": -449.9, "PBE0-D3(BJ)": -425.8, "r²SCAN-D4": -432.9, "LC-ωPBE-D3(BJ)": -442.3, "ωB97M-V in C-PCM": -446.3}], "agreement": {"margin": 4.0, "all methods": {"on_each_member's_sign": {"agree": 4, "disagree": 0}, "on_each_pair's_order": {"agree": 5, "disagree": 1}}, "PBE0-D3(BJ) against ωB97M-V": {"on_each_member's_sign": {"agree": 4, "disagree": 0}, "on_each_pair's_order": {"agree": 5, "disagree": 0, "too_close_to_tell": 1}, "mean_difference": 20.6, "mean_absolute_difference_as_percent_of_the_mean_size": 7.8, "mean_absolute_difference_in_changes_between_members_as_percent_of_their_mean_size": 1.5}, "r²SCAN-D4 against ωB97M-V": {"on_each_member's_sign": {"agree": 4, "disagree": 0}, "on_each_pair's_order": {"agree": 5, "disagree": 0, "too_close_to_tell": 1}, "mean_difference": 6.53, "mean_absolute_difference_as_percent_of_the_mean_size": 2.7, "mean_absolute_difference_in_changes_between_members_as_percent_of_their_mean_size": 3.9}, "LC-ωPBE-D3(BJ) against ωB97M-V": {"on_each_member's_sign": {"agree": 4, "disagree": 0}, "on_each_pair's_order": {"agree": 5, "disagree": 0, "too_close_to_tell": 1}, "mean_difference": 10.5, "mean_absolute_difference_as_percent_of_the_mean_size": 4.0, "mean_absolute_difference_in_changes_between_members_as_percent_of_their_mean_size": 1.4}, "ωB97M-V in C-PCM against ωB97M-V": {"on_each_member's_sign": {"agree": 4, "disagree": 0}, "on_each_pair's_order": {"agree": 5, "disagree": 0, "too_close_to_tell": 1}, "mean_difference": 1.53, "mean_absolute_difference_as_percent_of_the_mean_size": 1.0, "mean_absolute_difference_in_changes_between_members_as_percent_of_their_mean_size": 1.2}}}]}